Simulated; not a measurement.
{"formula": "Y2NiGa12", "space_group": "P4/nbm", "property": "Bader charges", "method": {"name": "r²SCAN, with Bader's analysis of the density", "program": "our DFT code", "known_error": "In our tests on over 100 crystals, our DFT code's and VASP's mean charges of an element differed by 0.01 e in the median, and by about 0.3 e at most, in perchlorates, where our DFT code's match a calculation with all the electrons."}, "notes": ["Sites are numbered by element in the order of the structure's list, and are given only where an element's atoms differ by 0.05 e or more.", "A Bader charge is not an oxidation state: in a salt it's usually smaller, and in an alloy it also counts how the atoms share the space.", "Our own script averages the atoms' charges, and gives any maximum of the density on a bond between two like atoms of a non-metal or metalloid to those atoms.", "Electrons between the atoms, as in an electride, count as an atom's unless the density has a maximum there."], "structure": {"origin_choice": 2, "cell": {"a": 5.957, "c": 15.162}, "sites": [["Y", "4h", 0.75, 0.25, 0.2425], ["Ni", "2c", 0.75, 0.25, 0], ["Ga", "4g", 0.25, 0.25, 0.1849], ["Ga", "4g", 0.25, 0.25, 0.3433], ["Ga", "8m", 0.0003, 0.9997, 0.0847], ["Ga", "8m", 0.0823, 0.9177, 0.5703]], "relaxed_in": "r²SCAN", "starting_structure": "a calculated one from the Alexandria database"}, "values": {"mean_charges_e": {"Y": 1.63, "Ni": -0.59, "Ga": -0.22}, "charges_of_unlike_sites_e": {"Ga1": -0.72, "Ga2": -0.45, "Ga3": 0.0, "Ga4": -0.09}, "mean_basin_volumes_Å3": {"Y": 16.8, "Ni": 14.3, "Ga": 18.4}}, "ground_state": {"method": "r²SCAN", "program": "our DFT code", "energy_above_hull_meV_per_atom": 0, "magnetic_order": "none"}, "run_times": {"this_property": ["Our DFT code, r²SCAN single point with Bader charges (30 atoms, 196 k-points): 58 s on 16 vCPUs (Intel Xeon)."]}}